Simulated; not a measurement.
{"formula": "Cu2GeTe3", "space_group": "Cc", "property": "orbital make-up of the electronic states", "method": {"name": "r²SCAN+rVV10, with Löwdin's projections of the states", "program": "our DFT code", "known_error": "In our tests on 61 crystals, our DFT code and VASP agreed within 0.05 eV on a centre and 1 point on a share nine times in ten, but another choice of orbitals often changes a share by 10 to 60% of itself, and typically moves a centre by 0.1 eV, or by 0.3 for an early metal's d and 0.7 for a metal's p."}, "notes": ["Our DFT code projects the states on free atoms' orbitals, made orthogonal by Löwdin's method, and our own script averages over energy, so counts and shares are approximate.", "A shell's centre is the mean energy of the middle 80% of its filled states, over all its element's atoms, and its marks are the means around their 10% and 90% points. Its count includes its share of the bonds, so a formally empty shell has one too.", "Energies are from the Fermi level, and states are counted down to −12 eV, or −17 for Ge 4s, Ge 4p, Te 5s and Te 5p. A shell may have gaps between its marks, so its centre is a mean and needn't be a level. Weight in a distant band can pull a mark far out, and the centre too.", "Densities of states are of both spins, and are converged to about 5%, except beside narrow peaks and in dips. Those at the Fermi level are averaged over about 0.1 eV, so beside a steep edge they take in its tail.", "The rest of the states lies in shells that aren't named, such as most elements' outer s, or in no orbital, as between the atoms. Most metals' empty p shells aren't projected on, so their neighbours' counts and shares take in part of that weight.", "These states are calculated without spin–orbit coupling, which would split Te 5p.", "The remaining notes are on the crystal's structure and ground state.", "r²SCAN+rVV10 puts Cu's and Ag's filled d levels too high, so such a compound's gap is typically 0.6 to 1.1 eV too narrow, and can close."], "values": {"filled_shells": {"Cu 3d": {"electrons_per_atom": 9.8, "centre_eV": -2.79, "lower_mark_eV": -3.9, "upper_mark_eV": -1.6}, "Ge 4s": {"electrons_per_atom": 1.5, "centre_eV": -9.74, "lower_mark_eV": -13.4, "upper_mark_eV": -5.1}, "Ge 4p": {"electrons_per_atom": 2.4, "centre_eV": null, "lower_mark_eV": null, "upper_mark_eV": -1.9}, "Te 5s": {"electrons_per_atom": 1.8, "centre_eV": -12.04, "lower_mark_eV": -13.3, "upper_mark_eV": -7.1}, "Te 5p": {"electrons_per_atom": 4.4, "centre_eV": -3.66, "lower_mark_eV": -6.1, "upper_mark_eV": -1.0}}, "states_at_the_fermi_level_per_eV_per_atom": 0.067, "mean_states_per_eV_per_atom_in_ranges_from_the_fermi_level": {"−1.5 to 0 eV": 0.47, "−0.3 to 0 eV": 0.13, "0 to 0.3 eV": 0.086, "0 to 1.5 eV": 0.23}, "shares_at_the_fermi_level_percent": {"Te 5p": 62, "Cu 3d": 21, "Ge 4s": 8, "Ge 4p": 3, "Te 5s": 2, "the rest": 5}, "states_at_the_fermi_level_per_eV_per_atom_of_its_element": {"Cu 3d": 0.042, "Ge 4s": 0.032, "Ge 4p": 0.012, "Te 5s": 0.003, "Te 5p": 0.083}}, "structure": {"cell": {"a": 7.274, "b": 12.623, "c": 7.308, "beta": 109.35}, "sites": [["Cu", "4a", 0, 0.0837, 0], ["Cu", "4a", 0.0141, 0.2515, 0.5046], ["Ge", "4a", 0.0197, 0.4135, 0.0179], ["Te", "4a", 0.3741, 0.0887, 0.1259], ["Te", "4a", 0.3831, 0.2541, 0.6373], ["Te", "4a", 0.3995, 0.4152, 0.1312]], "relaxed_in": "r²SCAN+rVV10", "starting_structure": "a calculated one from the Open Quantum Materials Database"}, "ground_state": {"method": "r²SCAN+rVV10", "program": "our DFT code", "energy_above_hull_meV_per_atom": 17, "magnetic_order": "none"}, "notes_on_the_results": {"notes": ["Part of Ge 4p lies far down, among the s bands, which pull its lower mark down to −12.2 eV, and can pull its centre too, which comes out at −5.10 eV, so neither is given as a value.", "Within 1.5 eV of the Fermi level the density of states, per eV and atom and averaged over about 0.1 eV, is highest (0.80) at −1.35 eV. Unaveraged, it is under 0.002, as in a gap or a very light band, from about +1.03 to +1.33 eV."]}, "run_times": {"this_property": ["Our DFT code, r²SCAN+rVV10 single point with density of states (12 atoms, 180 k-points, 1,210-point k-mesh for the density of states): 2.2 min on 16 vCPUs (AMD EPYC)."]}}